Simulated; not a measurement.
{"formula": "Ba3GeO5", "space_group": "R3m", "property": "electric field gradients and quadrupole couplings", "method": {"name": "r²SCAN", "program": "dft", "known_error": "In our tests on 74 crystals, 83 quadrupole couplings of various elements lay typically 10% from the measured ones, and within 25% four times in five, though small ones can be far off."}, "notes": ["The gradients are for atoms at rest. Vzz is the tensor's principal value of largest size. A coupling is the size of eQVzz/h, for the isotope's tabulated quadrupole moment Q (Stone, IAEA, INDC(NDS)-0833, 2021). A site's number counts its element's sites in the structure's order.", "The remaining notes are on the crystal's structure and ground state.", "The gap in r²SCAN is typically 20 to 30% too narrow, by our tests."], "structure": {"cell": {"a": 7.975, "c": 28.396}, "sites": [["Ba", "9b", 0.1567, 0.8433, 0], ["Ba", "9b", 0.1659, 0.8341, 0.7772], ["Ba", "9b", 0.1767, 0.8233, 0.5548], ["Ge", "3a", 0, 0, 0.2215], ["Ge", "3a", 0, 0, 0.4404], ["Ge", "3a", 0, 0, 0.6611], ["O", "3a", 0, 0, 0.0562], ["O", "3a", 0, 0, 0.1595], ["O", "3a", 0, 0, 0.3779], ["O", "3a", 0, 0, 0.5987], ["O", "3a", 0, 0, 0.8291], ["O", "3a", 0, 0, 0.9431], ["O", "9b", 0.1204, 0.8796, 0.6822], ["O", "9b", 0.1209, 0.8791, 0.4611], ["O", "9b", 0.2121, 0.7879, 0.9079]], "relaxed_in": "r²SCAN", "starting_structure": "a calculated one from the Alexandria database"}, "values": {"sites": {"Ba1": {"Vzz_1e21_V_per_m2": -7.65, "asymmetry": 0.38, "isotope": "137Ba", "quadrupole_coupling_size_MHz": 43.7, "highest_NQR_line_MHz": 22.4}, "Ba2": {"Vzz_1e21_V_per_m2": -12.0, "asymmetry": 0.18, "isotope": "137Ba", "quadrupole_coupling_size_MHz": 68.4, "highest_NQR_line_MHz": 34.4}, "Ba3": {"Vzz_1e21_V_per_m2": -7.62, "asymmetry": 0.16, "isotope": "137Ba", "quadrupole_coupling_size_MHz": 43.5, "highest_NQR_line_MHz": 21.8}, "Ge1": {"Vzz_1e21_V_per_m2": -0.147, "asymmetry": 0.0, "isotope": "73Ge", "quadrupole_coupling_size_MHz": 0.697, "highest_NQR_line_MHz": 0.116}, "Ge2": {"Vzz_1e21_V_per_m2": 0.32, "asymmetry": 0.0, "isotope": "73Ge", "quadrupole_coupling_size_MHz": 1.51, "highest_NQR_line_MHz": 0.252}, "Ge3": {"Vzz_1e21_V_per_m2": 0.26, "asymmetry": 0.0, "isotope": "73Ge", "quadrupole_coupling_size_MHz": 1.25, "highest_NQR_line_MHz": 0.209}, "O1": {"Vzz_1e21_V_per_m2": -1.32, "asymmetry": 0.0, "Vzz_axis": "along c (towards a neighbouring O)", "isotope": "17O", "quadrupole_coupling_size_MHz": 0.818, "highest_NQR_line_MHz": 0.246}, "O2": {"Vzz_1e21_V_per_m2": 6.99, "asymmetry": 0.0, "Vzz_axis": "along c (towards a neighbouring Ge)", "isotope": "17O", "quadrupole_coupling_size_MHz": 4.33, "highest_NQR_line_MHz": 1.3}, "O3": {"Vzz_1e21_V_per_m2": 8.63, "asymmetry": 0.0, "Vzz_axis": "along c (towards a neighbouring Ge)", "isotope": "17O", "quadrupole_coupling_size_MHz": 5.34, "highest_NQR_line_MHz": 1.6}, "O4": {"Vzz_1e21_V_per_m2": 8.45, "asymmetry": 0.0, "Vzz_axis": "along c (towards a neighbouring Ge)", "isotope": "17O", "quadrupole_coupling_size_MHz": 5.23, "highest_NQR_line_MHz": 1.57}, "O5": {"Vzz_1e21_V_per_m2": 0.022, "asymmetry": 0.0, "Vzz_axis": "along c", "isotope": "17O", "quadrupole_coupling_size_MHz": 0.014, "highest_NQR_line_MHz": 0.004}, "O6": {"Vzz_1e21_V_per_m2": -0.66, "asymmetry": 0.0, "Vzz_axis": "along c", "isotope": "17O", "quadrupole_coupling_size_MHz": 0.411, "highest_NQR_line_MHz": 0.123}, "O7": {"Vzz_1e21_V_per_m2": 7.89, "asymmetry": 0.15, "Vzz_axis": "towards a neighbouring Ge", "isotope": "17O", "quadrupole_coupling_size_MHz": 4.88, "highest_NQR_line_MHz": 1.46}, "O8": {"Vzz_1e21_V_per_m2": 7.77, "asymmetry": 0.03, "Vzz_axis": "towards a neighbouring Ge", "isotope": "17O", "quadrupole_coupling_size_MHz": 4.81, "highest_NQR_line_MHz": 1.44}, "O9": {"Vzz_1e21_V_per_m2": 7.77, "asymmetry": 0.06, "Vzz_axis": "towards a neighbouring Ge", "isotope": "17O", "quadrupole_coupling_size_MHz": 4.81, "highest_NQR_line_MHz": 1.44}}}, "ground_state": {"method": "r²SCAN", "program": "dft", "energy_above_hull_meV_per_atom": 51, "magnetic_order": "none"}, "notes_on_the_results": {"notes": ["By Löwdin's projections, O3's p orbital along the axis of Vzz holds 1.54 electrons, and the two across it 1.76 each on average; O4's p orbital along the axis of Vzz holds 1.54 electrons, and the two across it 1.76 each on average; O7's p orbital along the axis of Vzz holds 1.54 electrons, and the two across it 1.75 each on average. These counts move charge from anions to cations, so they compare only between sites with like neighbours, and to about 0.03 electron. In our tests such counts followed large changes of a gradient, but not always those of about 10%.", "The remaining notes are on the crystal's structure and ground state.", "The crystal lies 51 meV per atom above another structure of this formula, one from the Materials Project in space group P4/ncc."]}, "run_times": {"this_property": ["r²SCAN single point with electric field gradients (27 atoms, 108 k-points): 17 s on 16 vCPUs (AMD EPYC).", "r²SCAN single point (27 atoms, 108 k-points): 20 s on 16 vCPUs (AMD EPYC).", "Together these used 9.9 vCPU-minutes."]}}